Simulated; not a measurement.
{"material": "amorphous Si₇₂C₂₈ at 2.301 g/cm³", "family": "covalent amorphous films", "design": {"base": "Si", "second": "C", "second_percent": 28, "third": null, "third_percent": 0, "fourth": null, "fourth_percent": 0, "packing": 94}, "nominal_atomic_percent": {"C": 28.0, "Si": 72.0}, "method": "One cell of this glass, which learned potentials quenched from the melt and DFT then relaxed. One cell's values scatter about the glass's. Springs hindered gas molecules from forming while it was hot, and where there is Si they also hinder any O from bonding to C or H. The density is an input. So fast a quench leaves far more dangling bonds than a real film has, and the composition may really crystallise or unmix. VASP then calculated the cells in r²SCAN+rVV10 at one k-point, without spin. A cell counts as relaxed if no force is over 0.15 eV/Å. A learned potential proposes how the ions follow a strain or a field, and directions in which it slides are pinned. That can leave one cell's modulus a fifth too high. The moduli are Voigt's averages, an upper bound. Neighbours are counted within 0.4 Å of the sum of their covalent radii but not across four-membered rings, and their means are over the atoms other than hydrogen. The mean bond length averages each kind of bond's median, and leaves out bonds to hydrogen. The formation energy is from the elements' crystals and molecules, whose runs had their own cutoff and k-meshes, with no correction. The electrons' responses are plain r²SCAN's. The spectrum is of independent electrons on a finer mesh, with the empty bands raised by HSE06's shift. The index is at 633 nm, from ε∞ in a finite field, with that spectrum's dispersion. A defect's absorption can pull a cell's index below √ε∞.", "check_against_measurements": {"summary": "Against measurements on deposited films, at their measured densities, this method's mean error, and its root-mean-square error in a change, were: Young's modulus 15% high and 31% (9 cases, and 4 with no value); index 31% high and 76% (10 cases, and 7 with no value); dielectric constant κ 4% low and 23% (13 cases, and 1 with no value). Over amorphous materials of all sorts, they were 1% high and 2% for 50 bond lengths, and 1% high and 13% for 53 coordination numbers. The index did no better than predicting no change. No formation energy or thermal conductivity was compared.", "properties": {"Young's modulus": {"bar": "missed, with an error in a change of 31%, against a bar of 22% and 143% for predicting no change", "least_change_taken_as_resolved": "37%"}, "dielectric constant κ": {"bar": "missed, with an error in a change of 23%, against a bar of 15% and 40% for predicting no change", "least_change_taken_as_resolved": "27%"}, "mean bond length": {"bar": "missed, with an error in a change of 2.7% among films, against a bar of 2% and 22% for predicting no change", "least_change_taken_as_resolved": "4%"}, "mean coordination number": {"bar": "missed, with an error in a change of 13% (15% among films), against a bar of 10% and 69% for predicting no change", "least_change_taken_as_resolved": "17%"}}, "failed": {"refractive index": "an error in a change of 76%, against a bar of 3.5% and 18% for predicting no change"}}, "atoms_in_the_cell": {"C": 28, "Si": 72}, "density_g_per_cm3": 2.301, "youngs_modulus_gpa": 136.387, "mean_coordination": 3.86, "mean_bond_length_angstrom": 2.127, "formation_energy_ev_per_atom": 0.309, "pressure_gpa": -6.65, "static_dielectric_constant": 15.921, "refractive_index": 3.708, "bulk_modulus_gpa": 68.695, "shear_modulus_gpa": 58.33, "electronic_dielectric_constant": 12.576, "hse06_gap_between_levels_at_gamma_ev": 0.92, "failures": [], "structure_from_the_learned_potential": {"cubic_cell_side_angstrom": 11.939, "positions_angstrom": {"C": [[1.279, 6.534, 9.465], [6.96, 10.77, 8.206], [6.032, 4.153, 11.406], [4.56, 9.903, 6.513], [10.023, 6.776, 5.256], [4.671, 8.432, 8.706], [3.715, 11.527, 0.486], [2.916, 8.487, 11.317], [4.062, 11.426, 9.176], [3.084, 5.217, 11.196], [0.74, 3.74, 10.009], [1.247, 11.349, 10.519], [5.679, 6.967, 11.244], [3.565, 2.043, 11.102], [5.681, 1.769, 1.254], [11.65, 9.006, 11.063], [6.503, 1.208, 10.088], [8.587, 8.661, 9.73], [6.02, 9.926, 11.019], [0.88, 6.648, 0.862], [10.958, 8.004, 8.03], [4.943, 8.87, 1.654], [1.052, 6.728, 6.324], [5.634, 5.845, 1.702], [10.707, 5.071, 7.888], [1.704, 9.346, 8.313], [7.86, 8.149, 1.247], [10.539, 6.39, 10.674]], "Si": [[11.663, 10.883, 11.697], [9.434, 1.337, 6.947], [10.929, 1.622, 5.114], [7.272, 4.217, 4.535], [7.859, 9.32, 11.399], [5.236, 4.981, 3.298], [1.893, 1.587, 7.596], [8.726, 11.375, 2.404], [0.863, 7.673, 7.993], [1.979, 6.778, 11.317], [11.718, 5.38, 9.601], [4.772, 5.463, 11.913], [0.255, 4.914, 6.672], [9.445, 5.484, 3.986], [7.103, 0.28, 6.947], [2.243, 3.492, 11.316], [4.683, 11.524, 3.576], [3.043, 0.131, 10.731], [11.313, 3.928, 4.576], [3.823, 1.408, 0.989], [1.467, 9.453, 10.299], [4.797, 8.431, 10.545], [5.913, 11.321, 9.707], [10.385, 9.498, 6.99], [9.02, 5.422, 11.265], [7.997, 9.17, 2.942], [5.425, 9.277, 3.436], [3.73, 8.938, 5.12], [9.434, 3.594, 8.011], [0.581, 0.098, 1.782], [2.875, 5.501, 9.26], [5.296, 10.503, 0.695], [7.859, 7.62, 8.098], [6.033, 9.217, 7.594], [5.539, 2.343, 11.292], [6.176, 1.953, 8.279], [3.068, 8.713, 1.378], [6.382, 0.185, 2.044], [6.415, 5.775, 8.104], [9.92, 6.678, 7.187], [1.656, 6.943, 2.478], [4.97, 11.649, 5.907], [2.952, 5.33, 3.887], [4.09, 0.87, 7.817], [0.006, 7.265, 4.732], [2.907, 6.754, 5.85], [0.366, 0.342, 9.118], [1.702, 2.361, 1.576], [9.921, 8.614, 4.717], [8.357, 1.128, 10.571], [6.778, 5.627, 10.398], [11.285, 7.314, 0.244], [1.538, 3.329, 3.76], [9.373, 3.195, 10.415], [1.664, 3.749, 8.303], [9.186, 6.752, 1.515], [7.216, 3.859, 7.073], [6.278, 2.996, 2.601], [1.356, 1.418, 5.332], [9.202, 11.303, 0.06], [10.964, 11.769, 3.588], [0.572, 10.577, 7.291], [3.551, 9.821, 8.161], [1.184, 10.958, 4.988], [6.09, 7.51, 1.077], [10.392, 8.112, 9.838], [9.89, 0.223, 8.953], [11.559, 2.33, 10.363], [8.704, 10.178, 8.579], [6.942, 4.596, 1.085], [4.302, 6.732, 7.916], [2.715, 10.974, 2.023]]}}, "structure_relaxed_by_dft": {"cubic_cell_side_angstrom": 11.939, "positions_angstrom": {"C": [[1.289, 6.526, 9.446], [6.965, 10.779, 8.193], [6.03, 4.159, 11.407], [4.542, 9.905, 6.508], [10.086, 6.767, 5.253], [4.684, 8.433, 8.708], [3.734, 11.532, 0.491], [2.925, 8.469, 11.316], [4.065, 11.418, 9.177], [3.094, 5.216, 11.173], [0.717, 3.738, 10.01], [1.266, 11.336, 10.526], [5.688, 6.98, 11.248], [3.56, 2.047, 11.087], [5.686, 1.769, 1.241], [11.635, 9.008, 11.075], [6.494, 1.213, 10.071], [8.596, 8.665, 9.701], [6.034, 9.938, 11.006], [0.876, 6.62, 0.844], [10.972, 8.011, 8.018], [4.963, 8.887, 1.639], [1.055, 6.735, 6.305], [5.599, 5.871, 1.731], [10.71, 5.067, 7.888], [1.706, 9.339, 8.306], [7.885, 8.155, 1.23], [10.541, 6.406, 10.636]], "Si": [[11.685, 10.896, 11.701], [9.413, 1.358, 6.958], [10.902, 1.652, 5.143], [7.253, 4.241, 4.591], [7.862, 9.321, 11.369], [5.216, 4.935, 3.303], [1.843, 1.592, 7.636], [8.746, 11.392, 2.371], [0.875, 7.671, 7.981], [1.978, 6.768, 11.298], [11.721, 5.377, 9.597], [4.762, 5.499, 11.912], [0.255, 4.923, 6.663], [9.479, 5.468, 4.013], [7.091, 0.298, 6.926], [2.24, 3.497, 11.299], [4.685, 11.516, 3.572], [3.059, 0.13, 10.731], [11.319, 3.924, 4.586], [3.827, 1.414, 0.985], [1.47, 9.431, 10.299], [4.797, 8.434, 10.549], [5.916, 11.323, 9.692], [10.361, 9.509, 6.991], [9.032, 5.452, 11.207], [8.021, 9.181, 2.927], [5.45, 9.267, 3.426], [3.775, 8.882, 5.124], [9.415, 3.599, 8.025], [0.626, 0.116, 1.792], [2.889, 5.494, 9.232], [5.316, 10.506, 0.679], [7.875, 7.624, 8.06], [6.048, 9.219, 7.585], [5.527, 2.343, 11.266], [6.147, 1.968, 8.265], [3.082, 8.67, 1.386], [6.403, 0.183, 2.028], [6.42, 5.796, 8.131], [9.947, 6.673, 7.19], [1.687, 6.917, 2.452], [4.936, 11.671, 5.906], [2.942, 5.292, 3.888], [4.052, 0.882, 7.841], [0.014, 7.312, 4.716], [2.909, 6.723, 5.842], [0.372, 0.293, 9.098], [1.727, 2.359, 1.587], [9.91, 8.61, 4.754], [8.346, 1.171, 10.568], [6.792, 5.648, 10.41], [11.291, 7.3, 0.218], [1.543, 3.3, 3.79], [9.382, 3.213, 10.408], [1.653, 3.765, 8.302], [9.203, 6.754, 1.48], [7.201, 3.887, 7.12], [6.249, 2.905, 2.705], [1.305, 1.396, 5.359], [9.197, 11.337, 0.026], [10.978, 11.833, 3.58], [0.538, 10.564, 7.31], [3.551, 9.813, 8.169], [1.105, 10.951, 5.005], [6.1, 7.52, 1.08], [10.401, 8.123, 9.816], [9.876, 0.258, 8.97], [11.578, 2.301, 10.526], [8.717, 10.198, 8.572], [6.772, 4.497, 1.159], [4.309, 6.74, 7.911], [2.735, 10.933, 2.015]]}}, "run_times": ["melt and quenches on learned NEPs in LAMMPS, and an anneal on PET-MAD-S 1.6, 6 runs (100 atoms): 4,361 to 5,516 s each on 4 vCPUs (AMD EPYC).", "r²SCAN+rVV10 relaxation in VASP, 5 runs (100 atoms): 314 to 551 s each on 16 vCPUs (AMD EPYC, Intel Xeon).", "r²SCAN response to a field in VASP, 3 runs (100 atoms): 969 to 1,560 s each on 16 vCPUs (AMD EPYC, Intel Xeon).", "r²SCAN+rVV10 force constants in VASP, 3 runs (100 atoms): 662 to 717 s each on 16 vCPUs (AMD EPYC).", "r²SCAN+rVV10 elastic constants in VASP, 5 runs (100 atoms): 675 to 1,409 s each on 16 vCPUs (AMD EPYC, Intel Xeon).", "HSE06 levels in VASP, 3 runs (100 atoms): 93 to 124 s each on 16 vCPUs (AMD EPYC, Intel Xeon).", "r²SCAN optical spectrum in VASP, 3 runs (100 atoms): 476 to 563 s each on 16 vCPUs (AMD EPYC)."]}